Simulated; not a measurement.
{"formula": "KNpS3", "space_group": "Pm-3m", "property": "band gap", "method": {"name": "HSE06, without phonons or spin–orbit coupling", "program": "dft"}, "notes": ["HSE06 exaggerates a metal's splitting of the spins, and can make a half-metal of one that really has no such gap, or no moments.", "The calculation keeps the crystal's symmetry, so it could miss a gap that needs orbitals or charges to order, or atoms to pair.", "The remaining notes are on the crystal's structure and ground state.", "A partly filled 5f shell has several states in r²SCAN, and a calculation can end in one that is up to 0.1 eV per atom above the lowest, with another gap and another ranking of the magnetic orders.", "The ground state's moments on neptunium are the spins alone, without the orbital moments that spin–orbit coupling brings. The real moments on neptunium, and their order, may be quite different, or they may vanish.", "r²SCAN puts the filled 5f levels of neptunium too high and the empty ones too low, which can close a gap, and then makes its magnetic order unreliable.", "r²SCAN+rVV10 can give a metal moments that are too large, or that the real one lacks, and can choose the wrong order."], "caution": "Some of these results are doubtful; see the notes after them.", "values": {"band_gap_eV": 0.0, "gap_of_one_spin_eV": 3.39}, "structure": {"cell": {"a": 5.15}, "sites": [["K", "1a", 0, 0, 0], ["Np", "1b", 0.5, 0.5, 0.5], ["S", "3c", 0, 0.5, 0.5]], "relaxed_in": "r²SCAN+rVV10", "starting_structure": "a calculated one from the Alexandria database"}, "ground_state": {"method": "r²SCAN+rVV10", "program": "dft", "energy_above_hull_meV_per_atom": 186, "band_gap_eV": 0.0, "band_gap_with_spin_orbit_eV": 0.0, "magnetic_order": "ferromagnetic"}, "notes_on_the_results": {"notes": ["It is a half-metal in HSE06: the minority spin has a gap of 3.39 eV, with the Fermi level about 0.7 eV above the gap's lower edge.", "HSE06's state is the lower of two that were found with the d or f orbitals filled differently, by 40 meV per atom.", "In r²SCAN+rVV10 it is a half-metal too."], "on_the_method": {"known_error": "In our tests HSE06 and r²SCAN disagreed on which magnets are half-metals, as on Co₂MnSi and Co₂FeSi, and we have no test of one spin's gap against measurement."}}, "run_times": {"this_property": ["HSE06 single point with band energies, 4 runs (5 atoms, 108 k-points, bands at 5 k-points, spin-polarised): 60 s to 3.2 min each on 16 vCPUs (Intel Xeon), summing to 7.8 min.", "PBEsol+U single point, 5 runs (5 atoms, 3×3×3 k-mesh, spin-polarised): 3 to 15 s each on 4 vCPUs (Intel Xeon), summing to 30 s.", "PBEsol+U search for the lowest filling of the orbitals (5 atoms, 3×3×3 k-mesh, spin-polarised, light settings): 25 s on 4 vCPUs (Intel Xeon).", "Together these used 2.1 vCPU-hours."]}}